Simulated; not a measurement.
{"formula": "AgFeCr4Se8", "space_group": "F-43m", "property": "band gap and magnetic moments under pressure", "method": {"name": "r²SCAN, from cells of slightly less and more volume with the shape and atoms relaxed, at 0 K", "program": "dft", "known_error": "In our tests of r²SCAN on nine mostly stiff crystals without moments, the gap's dE/d ln V was on average 1.0 eV from the measured one and its dE/dP 7 meV per GPa, though a soft crystal's error per GPa can be many times that, and those tests say nothing of a magnet's slopes."}, "notes": ["The remaining notes are on the crystal's structure and ground state.", "r²SCAN's large moments can open a gap in a chalcogenide or pnictide of Fe, Co or Ni that is really a metal, as FeSe is, though a real gap may also be over twice as wide.", "r²SCAN can choose the wrong magnetic order, or give one to a crystal that really has none."], "caution": "Some of these results are doubtful; see the notes after them.", "structure": {"cell": {"a": 10.6}, "sites": [["Ag", "4a", 0, 0, 0], ["Fe", "4c", 0.25, 0.25, 0.25], ["Cr", "16e", 0.6268, 0.6268, 0.6268], ["Se", "16e", 0.3826, 0.3826, 0.3826], ["Se", "16e", 0.8614, 0.8614, 0.8614]], "relaxed_in": "r²SCAN", "starting_structure": "a calculated one, made by putting other elements into a structure from the Materials Project or the Crystallography Open Database and relaxing it with the learned potential PET-OMat"}, "values": {"gap_slope_with_pressure_meV_per_GPa": -30.5, "gap_slope_with_log_volume_eV": 2.26, "least_direct_gap_slope_with_log_volume_eV": 0.43, "log_moment_slope_with_log_volume": 0.52, "hydrostatic_bulk_modulus_GPa": 74.2}, "ground_state": {"method": "r²SCAN", "program": "dft", "energy_above_hull_meV_per_atom": 0, "band_gap_eV": 0.21, "magnetic_order": "ferrimagnetic"}, "notes_on_the_results": {"notes": ["With 1% less and more volume (steps of 0.01 in ln V), and the shape and atoms relaxed, in the same magnetic order, the pressure changes by +0.76 and −0.73 GPa, which is a bulk modulus of 74.2 GPa.", "The r²SCAN gap changes by −23 meV when squeezed and by +22 meV when stretched, so dE/d ln V is 2.26 eV and dE/dP is −30.5 meV per GPa.", "The least direct gap changes by −5 meV when squeezed and by +4 meV when stretched, so its dE/d ln V is 0.43 eV and its dE/dP is −5.8 meV per GPa.", "The integral of the spin density's size, which is 1.32 μB per atom, changes by −0.52% when squeezed and by +0.52% when stretched, so d ln m/d ln V is 0.52. The net moment doesn't change.", "A slope of under 1 eV in the volume is within the method's error, so even its sign is unsure."]}, "run_times": {"this_property": ["r²SCAN relaxation in a fixed cell, 3 runs (14 atoms, 5×5×5 k-mesh, spin-polarised): from 17 s (1 step) to 30 s (3 steps) on 16 vCPUs (AMD EPYC), summing to 75 s.", "r²SCAN single point with band energies, 3 runs (14 atoms, 5×5×5 k-mesh, bands at 33 k-points, spin-polarised): 24 to 27 s each on 16 vCPUs (AMD EPYC), summing to 76 s.", "Together these used 40 vCPU-minutes."]}}